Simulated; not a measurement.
{"material": "amorphous Sc₀.₇Mg₀.₃O₀.₈₂N₀.₃₅ on monolayer WS₂", "family": "amorphous insulators on monolayer channels", "design": {"channel": "WS2", "host": "Sc", "guest": "Mg", "share": 0.3, "nitrogen": 0.3}, "what": "one cell of amorphous Sc₀.₇Mg₀.₃O₀.₈₂N₀.₃₅", "formula": "Mg16Sc37N19O43", "method": "Quenched from the melt with the learned potential PET-MAD, which also gave the vibrations, and relaxed with its cell in r²SCAN (our DFT code). The gap with vibrations is from one snapshot, so its difference from the gap at rest is noisy. A gap is at Γ. It passes over one filled level for every 20 anions, and up to as many empty ones that are spread over fewer than ten atoms. Our DFT code is version 0.2.0, and VASP is version 6.6.1, in our patched build r10. PET-MAD gives forces in two ways, as the gradient of its energy and by a quicker direct prediction, which needn't agree with it. This cell was quenched with the gradient, and the glasses in the method's own check against measurements with the direct forces. The optical permittivity is from r²SCAN in VASP.", "check_against_measurements": {"summary": "This method failed its check, against 20 barriers for holes by photoemission on MoS₂ and WS₂ of one or more layers. A change of insulator was 1.31 eV off (root mean square), where 0.5 was allowed and predicting no change gives 1.28. The values were 1.0 eV off, and the worst, one each of TiO₂ and ZnO, 2.5 eV. Three changes of channel on silica were 0.95 eV off, against 0.57. Six conduction edges by internal photoemission were from 0.4 eV too low to 1.4 eV too high. These figures are from before hydrogen was tethered to the anions in the melt. The channel's gap, which the barrier for electrons subtracts, is unchecked, as are the density, the permittivity and the bonds.", "properties": {}}, "caveats": ["By our own rule, a cell is partly crystallised if its cations' strongest Bragg peak is over half a perfect crystal's. Glassy ones have 0.15 to 0.4 of it, and some lie between.", "The hybrid's gaps of these glasses can miss those of real films by about 2 eV either way. Silica's is 9.9 eV against a measured 8.9 (Afanas'ev and Stesmans, 2000)."], "quench_ps": 13.8, "partly_crystallised": false, "density_g_cm3": 3.457, "optical_permittivity_zz": 4.667, "gap_ev": {"r2scan": 3.164, "hse06": 3.975, "dielectric_dependent_pbe0": 4.43, "dielectric_dependent_pbe0_with_vibrations": 4.11}, "cations": {"Mg": {"anions_around": 4.5, "median_bond_angstrom": 2.053}, "Sc": {"anions_around": 5.486, "median_bond_angstrom": 2.14}}, "largest_force_left_ev_angstrom": 0.016, "structure_from_learned_potential": {"lattice_angstrom": [[11.347, 0.0, 0.0], [0.0, 11.347, 0.0], [0.0, 0.0, 11.347]], "sites_fractional": [["N", 0.9247, 0.2604, 0.6348], ["Mg", 0.1598, 0.5895, 0.1293], ["N", 0.5254, 0.3062, 0.9993], ["N", 0.8474, 0.7504, 0.5736], ["Sc", 0.8552, 0.3872, 0.7583], ["O", 0.9337, 0.989, 0.495], ["Sc", 0.8566, 0.0155, 0.162], ["Sc", 0.7047, 0.5566, 0.1807], ["Sc", 0.4515, 0.8963, 0.7554], ["Sc", 0.4428, 0.6819, 0.2438], ["O", 0.3651, 0.642, 0.4096], ["Sc", 0.8891, 0.5368, 0.9785], ["O", 0.9998, 0.5048, 0.1492], ["Sc", 0.7175, 0.7711, 0.9951], ["O", 0.607, 0.7044, 0.5898], ["Sc", 0.6574, 0.1648, 0.3424], ["Mg", 0.8337, 0.8813, 0.4011], ["Sc", 0.6193, 0.4555, 0.9236], ["N", 0.1377, 0.1539, 0.8478], ["Sc", 0.9702, 0.8443, 0.9212], ["N", 0.0117, 0.4562, 0.8376], ["N", 0.3312, 0.7703, 0.8429], ["Sc", 0.5698, 0.8644, 0.5166], ["O", 0.7646, 0.4812, 0.6132], ["O", 0.1693, 0.3703, 0.3268], ["Sc", 0.7493, 0.6763, 0.7067], ["O", 0.2304, 0.5157, 0.9937], ["N", 0.2635, 0.5766, 0.6607], ["Sc", 0.9606, 0.874, 0.6338], ["O", 0.2811, 0.2863, 0.0876], ["Sc", 0.357, 0.4139, 0.6272], ["Sc", 0.4366, 0.1928, 0.1463], ["N", 0.6768, 0.2437, 0.5071], ["O", 0.118, 0.1635, 0.4089], ["O", 0.5478, 0.0343, 0.4156], ["O", 0.5047, 0.5032, 0.6544], ["O", 0.9464, 0.8671, 0.2623], ["Mg", 0.0586, 0.0094, 0.3752], ["Sc", 0.4644, 0.7216, 0.9703], ["N", 0.3392, 0.7499, 0.1129], ["Sc", 0.3401, 0.9349, 0.1826], ["Sc", 0.7209, 0.2354, 0.982], ["Sc", 0.896, 0.3286, 0.1551], ["N", 0.1984, 0.3092, 0.594], ["Mg", 0.7231, 0.655, 0.452], ["Mg", 0.0654, 0.1049, 0.0238], ["Sc", 0.0419, 0.2913, 0.5007], ["O", 0.3463, 0.1049, 0.5454], ["O", 0.465, 0.2612, 0.6859], ["Sc", 0.1189, 0.4613, 0.6818], ["N", 0.6696, 0.5049, 0.3554], ["Mg", 0.2891, 0.4953, 0.3539], ["O", 0.5814, 0.6743, 0.1143], ["O", 0.6728, 0.3346, 0.8031], ["Sc", 0.6043, 0.9249, 0.2575], ["Mg", 0.8267, 0.1182, 0.5686], ["O", 0.8706, 0.2469, 0.8855], ["O", 0.273, 0.3731, 0.8074], ["O", 0.935, 0.9942, 0.9964], ["O", 0.9142, 0.3407, 0.3383], ["Mg", 0.3475, 0.9608, 0.4407], ["Mg", 0.2191, 0.763, 0.6845], ["O", 0.1482, 0.6208, 0.3018], ["Mg", 0.0952, 0.9046, 0.1744], ["Sc", 0.2713, 0.2063, 0.7259], ["N", 0.8219, 0.8023, 0.8375], ["N", 0.5761, 0.8425, 0.8901], ["N", 0.8232, 0.6646, 0.0913], ["O", 0.0468, 0.2727, 0.0779], ["Sc", 0.385, 0.4268, 0.0517], ["O", 0.8977, 0.615, 0.36], ["Sc", 0.2848, 0.2298, 0.4405], ["O", 0.6478, 0.0944, 0.8957], ["Sc", 0.946, 0.6965, 0.2079], ["Mg", 0.5179, 0.4134, 0.3362], ["N", 0.3891, 0.8368, 0.5825], ["Sc", 0.1404, 0.3575, 0.9399], ["Sc", 0.6147, 0.372, 0.6437], ["O", 0.1016, 0.7732, 0.5495], ["O", 0.7583, 0.5561, 0.8502], ["Sc", 0.221, 0.9965, 0.864], ["O", 0.3905, 0.3819, 0.4512], ["Mg", 0.5802, 0.9829, 0.0048], ["Mg", 0.2126, 0.7462, 0.4105], ["O", 0.095, 0.8678, 0.7923], ["Mg", 0.3114, 0.5607, 0.8372], ["N", 0.5994, 0.9789, 0.656], ["Mg", 0.5103, 0.199, 0.8479], ["O", 0.0391, 0.0725, 0.2022], ["O", 0.027, 0.4828, 0.5209], ["N", 0.2042, 0.9591, 0.0371], ["O", 0.2036, 0.9063, 0.3293], ["Sc", 0.0295, 0.4867, 0.3306], ["O", 0.8677, 0.0209, 0.7148], ["O", 0.3101, 0.1386, 0.2749], ["Sc", 0.2212, 0.7831, 0.987], ["O", 0.7928, 0.1835, 0.1384], ["O", 0.678, 0.8046, 0.3751], ["O", 0.4645, 0.5469, 0.9263], ["N", 0.7641, 0.4224, 0.0582], ["Sc", 0.9658, 0.1543, 0.7783], ["O", 0.7581, 0.0215, 0.3132], ["N", 0.4893, 0.0221, 0.1424], ["Mg", 0.9796, 0.6513, 0.5141], ["O", 0.4068, 0.4971, 0.2171], ["O", 0.5426, 0.2632, 0.2637], ["Sc", 0.5265, 0.1224, 0.5731], ["O", 0.3794, 0.0619, 0.8084], ["Sc", 0.1598, 0.2218, 0.2216], ["O", 0.4449, 0.8517, 0.3134], ["Sc", 0.7166, 0.959, 0.7919], ["O", 0.0645, 0.7416, 0.0675], ["Sc", 0.4271, 0.6552, 0.5773], ["Sc", 0.7832, 0.4021, 0.4516], ["O", 0.7136, 0.9136, 0.1026]]}, "structure_after_r2scan": {"lattice_angstrom": [[11.57, 0.327, 0.079], [0.327, 11.369, 0.038], [0.079, 0.038, 10.99]], "sites_fractional": [["N", 0.9258, 0.2533, 0.6448], ["Mg", 0.1696, 0.5851, 0.1293], ["N", 0.5292, 0.3067, 0.0094], ["N", 0.8361, 0.748, 0.5579], ["Sc", 0.8649, 0.3826, 0.7616], ["O", 0.9272, 0.9833, 0.4983], ["Sc", 0.8514, 0.005, 0.1534], ["Sc", 0.7349, 0.5701, 0.2041], ["Sc", 0.4449, 0.8968, 0.7474], ["Sc", 0.4555, 0.6803, 0.2516], ["O", 0.3591, 0.644, 0.409], ["Sc", 0.9063, 0.5362, 0.9797], ["O", 0.016, 0.5106, 0.1338], ["Sc", 0.7257, 0.758, 0.9725], ["O", 0.5943, 0.7075, 0.5857], ["Sc", 0.6694, 0.169, 0.33], ["Mg", 0.8271, 0.8767, 0.404], ["Sc", 0.6337, 0.4764, 0.9522], ["N", 0.1274, 0.1461, 0.8427], ["Sc", 0.9649, 0.8266, 0.9287], ["N", 0.0165, 0.4576, 0.8334], ["N", 0.337, 0.7701, 0.8459], ["Sc", 0.5484, 0.863, 0.4958], ["O", 0.7663, 0.483, 0.617], ["O", 0.1734, 0.3663, 0.3239], ["Sc", 0.7418, 0.6799, 0.7018], ["O", 0.236, 0.5138, 0.984], ["N", 0.2676, 0.5725, 0.6703], ["Sc", 0.9412, 0.8612, 0.6444], ["O", 0.2831, 0.2886, 0.0909], ["Sc", 0.363, 0.4039, 0.6444], ["Sc", 0.4361, 0.1936, 0.1538], ["N", 0.6908, 0.2461, 0.5016], ["O", 0.1212, 0.1624, 0.4199], ["O", 0.5599, 0.0411, 0.4032], ["O", 0.5032, 0.4987, 0.6483], ["O", 0.9479, 0.8666, 0.2625], ["Mg", 0.0474, 0.0179, 0.3825], ["Sc", 0.4767, 0.7231, 0.969], ["N", 0.362, 0.7582, 0.119], ["Sc", 0.3451, 0.9449, 0.1915], ["Sc", 0.6998, 0.2297, 0.9702], ["Sc", 0.8891, 0.3048, 0.1382], ["N", 0.1957, 0.3248, 0.6005], ["Mg", 0.7133, 0.6541, 0.4546], ["Mg", 0.0646, 0.1002, 0.0263], ["Sc", 0.0424, 0.2933, 0.5133], ["O", 0.3473, 0.114, 0.5504], ["O", 0.4904, 0.2611, 0.6838], ["Sc", 0.1144, 0.4858, 0.6697], ["N", 0.6603, 0.5061, 0.3583], ["Mg", 0.2834, 0.4987, 0.3581], ["O", 0.6061, 0.6598, 0.1035], ["O", 0.6887, 0.3577, 0.8216], ["Sc", 0.6081, 0.9302, 0.2499], ["Mg", 0.8317, 0.1244, 0.5651], ["O", 0.8711, 0.2463, 0.9083], ["O", 0.3072, 0.3251, 0.8262], ["O", 0.9432, 0.9914, 0.9868], ["O", 0.914, 0.3372, 0.3273], ["Mg", 0.3166, 0.968, 0.4558], ["Mg", 0.213, 0.7639, 0.6885], ["O", 0.1354, 0.6178, 0.3112], ["Mg", 0.0993, 0.9082, 0.1842], ["Sc", 0.2569, 0.1919, 0.7209], ["N", 0.83, 0.8078, 0.8114], ["N", 0.5807, 0.8397, 0.8764], ["N", 0.8722, 0.6989, 0.0537], ["O", 0.056, 0.27, 0.0748], ["Sc", 0.3892, 0.4261, 0.0482], ["O", 0.8806, 0.6051, 0.3326], ["Sc", 0.2845, 0.2412, 0.4392], ["O", 0.632, 0.0985, 0.8812], ["Sc", 0.9644, 0.7015, 0.2017], ["Mg", 0.5142, 0.4158, 0.3391], ["N", 0.3665, 0.836, 0.5828], ["Sc", 0.1553, 0.3511, 0.942], ["Sc", 0.6229, 0.3719, 0.6551], ["O", 0.0891, 0.754, 0.5584], ["O", 0.7462, 0.5868, 0.8696], ["Sc", 0.2137, 0.9883, 0.8634], ["O", 0.3846, 0.3833, 0.4559], ["Mg", 0.5797, 0.9794, 0.9929], ["Mg", 0.206, 0.7459, 0.4171], ["O", 0.0942, 0.8602, 0.8008], ["Mg", 0.3202, 0.5824, 0.8437], ["N", 0.5822, 0.9714, 0.6421], ["Mg", 0.4717, 0.21, 0.8568], ["O", 0.029, 0.0772, 0.2068], ["O", 0.0155, 0.4829, 0.5123], ["N", 0.2093, 0.9675, 0.0475], ["O", 0.1954, 0.9077, 0.3402], ["Sc", 0.0252, 0.4731, 0.3144], ["O", 0.85, 0.026, 0.7141], ["O", 0.3086, 0.1272, 0.2786], ["Sc", 0.2367, 0.7925, 0.0002], ["O", 0.7741, 0.1791, 0.1416], ["O", 0.6743, 0.7967, 0.36], ["O", 0.4686, 0.5485, 0.9298], ["N", 0.777, 0.4389, 0.0759], ["Sc", 0.9524, 0.1372, 0.7954], ["O", 0.7586, 0.0125, 0.3083], ["N", 0.4875, 0.0231, 0.1337], ["Mg", 0.9715, 0.6523, 0.49], ["O", 0.401, 0.5024, 0.2165], ["O", 0.5316, 0.2596, 0.2782], ["Sc", 0.5304, 0.1259, 0.5622], ["O", 0.3661, 0.0566, 0.8086], ["Sc", 0.1594, 0.2155, 0.2216], ["O", 0.4503, 0.858, 0.3246], ["Sc", 0.7026, 0.9589, 0.7749], ["O", 0.0947, 0.747, 0.0851], ["Sc", 0.4215, 0.6517, 0.5801], ["Sc", 0.7828, 0.3996, 0.4503], ["O", 0.715, 0.9129, 0.0884]]}, "run_times": ["r²SCAN and HSE06 on the channel in our DFT code, 2 runs (3 to 12 atoms): 22 to 28 s each on 16 vCPUs (AMD EPYC, Intel Xeon).", "melt and quench of the film with PET-MAD, 16 runs (142 atoms): 1,561 to 2,789 s each on 4 vCPUs (AMD EPYC).", "relaxation of the sheet on the film with PET-MAD and D3, 16 runs (178 atoms): 333 to 704 s each on 4 vCPUs (AMD EPYC).", "r²SCAN+rVV10 relaxation of the stack in our DFT code, 16 runs (178 atoms): 73 to 138 s each on 16 vCPUs (AMD EPYC, Intel Xeon).", "melt, quench and vibrations of the glass with PET-MAD, on its energy's gradient, 6 runs (115 atoms): 2,660 to 3,699 s each on 4 vCPUs (AMD EPYC, Intel Xeon).", "r²SCAN relaxation of the glass in our DFT code, 6 runs (115 atoms): 99 to 549 s each on 16 vCPUs (AMD EPYC, Intel Xeon).", "levels of the glass in our DFT code, once with HSE06 and twice with dielectric-dependent PBE0, 6 runs (115 atoms): 257 to 575 s each on 16 vCPUs (AMD EPYC, Intel Xeon)."]}